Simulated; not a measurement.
{"formula": "InAl3Sb4", "space_group": "P-43m", "property": "phonon-limited carrier mobility", "of": {"carriers": "holes"}, "method": {"name": "Iterated Boltzmann equation with all phonons and electron–phonon matrix elements in PBEsol at the structure given, dipoles and quadrupoles included, on bands that our own script fitted to HSE06's, with spin–orbit coupling in the bands but not in the permittivities", "program": "ABINIT 10.8.3, and our DFT code for HSE06's bands", "known_error": "It leaves out defects, dopants and two-phonon scattering, and in our tests on ten mobilities it gave 0.7 to 3.2 times the measured value, and typically 1.7 times."}, "notes": ["The mobility is the ordered model's. Order can split the bands' edges, and scattering by disorder is left out, so the disordered alloy's may be several times lower.", "The remaining notes are on the crystal's structure and ground state.", "Without spin–orbit coupling, a narrow gap in r²SCAN+rVV10 of a compound of Sb, Te, Hg or Tl can be too wide as well as too narrow.", "With spin–orbit coupling a gap in r²SCAN+rVV10 is usually too narrow, so it needn't be nearer the real one than the gap without."], "structure": {"cell": {"a": 6.245}, "sites": [["In", "1a", 0, 0, 0], ["Al", "3c", 0, 0.5, 0.5], ["Sb", "4e", 0.2582, 0.2582, 0.2582]], "relaxed_in": "r²SCAN+rVV10", "starting_structure": "an ordered model of a disordered alloy, made by putting other elements into a structure from the Materials Project or the Crystallography Open Database and relaxing it with the learned potential PET-OMat"}, "values": {"drift_mobility_300K_cm2_per_V_s": 420, "weighted_mobility_300K_cm2_per_V_s": 210, "diffusion_coefficient_300K_cm2_per_s": 11, "momentum_relaxation_time_300K_fs": 96, "acoustic_branches_share_of_resistance_to_nearest_5_percent": 25, "conductivity_mass_300K_in_electron_masses": 0.4, "density_of_states_mass_of_all_valleys_300K_in_electron_masses": 0.63, "effective_density_of_states_300K_1e19_per_cm3": 1.2, "modelled_seebeck_coefficient_at_1e18_per_cm3_300K_microvolt_per_K": 390, "modelled_highest_power_factor_300K_microwatt_per_cm_K2": 24, "electronic_permittivity": 11.0, "static_permittivity": 12.5, "highest_phonon_energy_meV": 40}, "ground_state": {"method": "r²SCAN+rVV10", "program": "our DFT code", "energy_above_hull_meV_per_atom": 6, "magnetic_order": "none"}, "repeats": [{"of": "full electron–phonon transport", "report": ["The mobility of holes wasn't repeated, since the Wannier functions that EPW needs don't give the bands closely enough on the meshes that we allow."]}], "notes_on_the_results": {"notes": ["The holes lie in one valley at Γ. The band nearest the gap holds 94% of the holes, and the next bands hold the rest.", "The permittivities are PBEsol's, with its gap widened by 0.69 eV, as much as HSE06 widens it between PBEsol's edges. 1/ε∞ − 1/ε₀, together with the polar phonons' energy, sets how strongly those of long wavelength scatter. At shorter wavelengths the scattering keeps more of PBEsol's own screening.", "The Seebeck coefficient and the power factor are from a model with these carriers alone, in which the conductivity is a power of the energy, fitted to the Boltzmann equation's solution. The power factor is the highest within the doping that the model covers, at about 10¹⁹ per cm³. The model leaves out scattering by dopants, screening by their carriers, and phonon drag. In our tests on 19 samples of seven crystals, within the doping that it covers, the model gave 0.3 to 1.4 times the measured Seebeck coefficients, and typically 0.8 times. It gave 1.2 to 6 times four measured power factors. With a third as many wavevectors the power factor is 17% higher.", "With PBEsol's own bands (conductivity mass 0.46 mₑ) and electronic permittivity (13.3), the mobility would be about the same. With a third as many wavevectors for the carriers, the mobility is 6% higher."]}, "run_times": {"this_property": ["ABINIT, PBEsol search for band valleys with its ground state (8 atoms, bands with spin–orbit coupling): 13 min on 32 vCPUs (AMD EPYC).", "ABINIT, PBEsol DFPT electron–phonon coupling with its ground state and iterative Boltzmann mobilities (8 atoms, 3×3×3 q-mesh, k-meshes up to 42×42×42 near the band edge, bands with spin–orbit coupling): 74 min on 60 vCPUs (AMD EPYC)."]}}